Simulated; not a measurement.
{"formula": "Bi2InO4F", "space_group": "C2/m", "property": "dielectric response", "method": {"name": "r²SCAN perturbation theory, at 0 K", "program": "dft", "known_error": "In our tests of r²SCAN on salts of Pb or Bi, without spin–orbit coupling, the static permittivity was typically 17% from the measured one and up to 68% (12 crystals), and no electronic permittivity under 10 was compared with a measurement."}, "notes": ["The indices and the reflectance, at normal incidence, hold well below the gap and above the vibrations, and the polarisability is by Clausius and Mossotti's relation. A single permittivity is a mean over directions, and the single index and the reflectance follow from the mean electronic permittivity. The principal indices are listed lowest first, and the birefringence is their spread.", "Tensors have x along a and y in the plane of a and b, and a Born tensor is that of the atom at its site's listed position, with a row for each direction of the field. An element's sites are numbered in the structure's order.", "The listed frequencies are harmonic, at Γ and transverse, with each degenerate set given once. Stability away from Γ wasn't calculated.", "The remaining notes are on the crystal's structure and ground state.", "With spin–orbit coupling a gap in r²SCAN is usually too narrow, so it needn't be nearer the real one than the gap without."], "caution": "Some of these results are doubtful; see the notes after them.", "structure": {"cell": {"a": 10.642, "b": 3.423, "c": 6.812, "beta": 114.89}, "sites": [["Bi", "4i", 0.1958, 0, 0.7023], ["In", "2a", 0, 0, 0], ["O", "4i", 0.1746, 0, 0.3223], ["O", "4i", 0.377, 0, 0.034], ["F", "2d", 0, 0.5, 0.5]], "relaxed_in": "r²SCAN", "starting_structure": "a calculated one, made by putting other elements into a structure from the Materials Project or the Crystallography Open Database and relaxing it with the learned potential PET-OMat"}, "values": {"static_permittivity": 37.1, "electronic_permittivity": 5.36, "ionic_permittivity": 31.8, "refractive_index": 2.32, "principal_refractive_indices": [2.23, 2.337, 2.378], "birefringence": 0.148, "reflectance_below_the_gap": 0.158, "electronic_polarisability_Å3_per_formula_unit": 15.9, "static_permittivity_tensor": [[24.7, 0, -2.9], [0, 36.9, 0], [-2.9, 0, 49.8]], "electronic_permittivity_tensor": [[5.0, 0, -0.11], [0, 5.66, 0], [-0.11, 0, 5.44]], "born_charges_e": [{"site": "Bi", "mean": 4.53, "tensor": [[3.63, 0, -0.13], [0, 5.03, 0], [-0.06, 0, 4.91]]}, {"site": "In", "mean": 3.51, "tensor": [[4.03, 0, 0.61], [0, 3.67, 0], [0.68, 0, 2.82]]}, {"site": "O1", "mean": -2.69, "tensor": [[-2.2, 0, 0.28], [0, -3.12, 0], [0.42, 0, -2.75]]}, {"site": "O2", "mean": -2.61, "tensor": [[-2.48, 0, 0.02], [0, -2.62, 0], [-0.16, 0, -2.72]]}, {"site": "F", "mean": -1.97, "tensor": [[-1.95, 0, -0.96], [0, -2.25, 0], [-1.06, 0, -1.7]]}], "infrared_active_frequencies_cm-1": [78, 90, 126, 165, 187, 209, 266, 291, 328, 398, 436, 482], "permittivity_that_each_adds": [9.61, 2.72, 3.68, 4.9, 4.1, 0.03, 2.32, 2.77, 1.3, 0.03, 0.26, 0.05], "other_optical_frequencies_cm-1": [56, 112, 133, 316, 330, 390, 395, 415, 516], "highest_polar_longitudinal_frequency_cm-1": 542}, "ground_state": {"method": "r²SCAN", "program": "dft", "energy_above_hull_meV_per_atom": 51, "magnetic_order": "none"}, "notes_on_the_results": {"notes": ["The k-mesh may be coarse for the vibrations. It wasn't refined further, since a small error in their forces would change the static permittivity by under 4%.", "Of the 31.8 that the ions add to the mean permittivity, 9.61 comes from the vibration at 78 cm⁻¹ (kinetic energy 48% In, 24% Bi and 20% O), 4.90 from that at 165 cm⁻¹ (85% F) and 4.10 from that at 187 cm⁻¹ (76% F and 11% O). The polar vibrations' mean frequency, weighted by what each adds and taken over inverse squares, is 113 cm⁻¹.", "The lowest optical vibration's kinetic energy is 98% Bi, and the highest one's 99% O.", "The structure's symmetry forbids piezoelectricity.", "The remaining notes are on the crystal's structure and ground state.", "Without spin–orbit coupling, a wide gap in r²SCAN of an oxide of Bi is typically within about 10% of the measured edge of absorption."]}, "run_times": {"this_property": ["r²SCAN DFPT Γ-point phonons, permittivity and Born charges with their ground state (8 atoms, 144 k-points, further k-points of its own for the field's response): 41 s on 16 vCPUs (Intel Xeon)."]}}